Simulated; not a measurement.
{"series": "Guests making the same hops into vacancies of amorphous TaB₂, in which only the guest changes", "guest": "Al", "host": "amorphous TaB₂", "what": "One Al atom on a site of Ta, hopping into a vacancy of that site's element beside it. A real glass needn't diffuse by vacancies, which can close up, above all when it's warm.", "method": "Plane-wave PAW DFT in our DFT code, in neutral cells at the host's own lattice, with a Gaussian smearing of 0.1 eV and no vibrational terms. r²SCAN relaxed the atoms to about 0.025 eV/Å, and ran climbing-image elastic bands to 0.06, at the one k-point (¼, ¼, ¼) and without the program's default test that a top has only one unstable direction. Its energies are single points with a search for lower electronic states, on a shifted 2×2×2 mesh, with a smooth cutoff centred on 510 eV, and are extrapolated to no smearing. PBEsol and RPBE have the same structures, scaled to the host's volume in that functional, with no relaxation or search of their own, so a very low barrier can come out negative. They start from r²SCAN's state, or for a foreign guest from V to Ni afresh, with a moment on it.", "search": "The learned potential PET-MAD-S 1.6 tried 24 random vacancies, each with up to three of its nearest like atoms. 24 stayed open at both ends of a hop with a barrier, and each took its easiest such hop. r²SCAN ran 12 of them for the host's own atom, and these are among those that it confirmed. So they aren't a fair sample of all its sites, and probably favour that atom over a guest. A guest starts from that atom's band. The potential also relaxed three bowed paths for it, and r²SCAN ran the lowest that went another way, if that was about as low. Other neighbours' hops, and the vacancy's way back round the guest, weren't tried.", "definitions": "The substitution energy is that of exchanging a host atom for the guest, with both elements as reservoirs. It and the binding count from any lower state to which the host relaxed once its atom was put back (host_settled_by_eV). A vacancy's formation energy is against its own element too. The binding is positive where the guest makes the vacancy cheaper to form. The barrier is the path's top over its start. The activation over the host's own atom is the guest's barrier, less that atom's on the same hop and less the binding. An element's reference is its crystal, relaxed in each functional: face-centred cubic Al; body-centred cubic Ta. A rate is (kT/h) exp(−barrier/kT), with that prefactor assumed, for a guest that is already at the start. It ignores the hop back, and so is no rate of diffusion. Neighbours lie within 0.45 Å of the sum of the two covalent radii. Charges and volumes are Bader's, and are null where the program warned of unstable basins at or beside the guest, and for Be, whose charges proved erratic. Moments are Hirshfeld's, and in a host that is otherwise no magnet a small one on the cell alone may be an artefact. atoms_near lists those within 3.6 Å of the guest, by their x, y and z from it in Å. band is at the one k-point, and gives each image's distance of the guest from its start in Å, and its energy in eV. Of the other bands, an unfinished one was usually stopped as too high, so its top is no saddle, and one to no well ends under 0.05 eV below its top. band's_warnings are the program's own codes. estimated_change_at_a_relaxed_volume_eV comes from the pressures and the bulk modulus, and isn't included in any value.", "lab_check": "This sort of host hasn't been checked. In metallic glasses, changes between guests in the main method's mean activation over the host's own atom missed those in measured activation energies of diffusion by 105% of their size.", "known_errors": "Sites differ, and one guest's barriers in one host scatter by a median 60% of their mean. A missed path leaves a barrier too high. Twice as many bowed paths from another seed moved 48 barriers by a mean of 0.000 eV (0.0% of their mean size). Going from the one k-point to the mesh moved 1309 barriers of voids and vacancies by a mean of 0.05 eV (5% of their mean size), and a 3×3×3 mesh then moved 16 voids' barriers by a mean of 0.02 eV (1% of their mean size). VASP's r²SCAN, on the same structures, differed from 23 barriers by a mean of 0.005 eV (0.5% of their mean size). The test of a top's order left 13 voids' barriers unchanged, 12 of them in metallic glasses. Three more, in trial cells of nitrides, gave no comparison, as the repeat found a lower start. No larger cell was tried.", "the_host": {"cells": "3 periodic cells with no surface, chosen from four or five for a low energy and no strong Bragg peak, though so small a cell can be partly ordered or demixed. Learned potentials quenched them from the melt (NEP89, under 1 GPa, at about 40 K/ps). The learned PET-MAD-S 1.6 annealed each briefly and kept whichever of 520 or more local disturbances, swaps of unlike atoms among them, lowered it, and r²SCAN relaxed it to about zero stress. Such a glass can still settle further, and a deposited film can be more porous, less pure or crystalline.", "atoms_in_a_cell": {"B": 80, "Ta": 40}, "in_r²SCAN_without_spin": {"density_g_cm3": 11.28, "one_cell's_rough_bulk_modulus_GPa": 250, "states_at_the_Fermi_level_per_eV_and_atom": 0.24, "mean_Bader_charges_e": {"B": -0.72, "Ta": 1.44}}}, "over_the_hops": {"on_Ta_sites": {"substitution_energy_eV": {"count": 4, "mean": {"r²SCAN": 1.68, "PBEsol": 1.72, "RPBE": 1.6}, "r²SCAN's_range": [1.27, 2.17], "r²SCAN's_standard_error": 0.19, "methods'_agreement_beyond_0.05_eV": {"on_each_member's_sign": {"agree": 4, "disagree": 0}, "on_each_pair's_order": {"agree": 5, "disagree": 0, "too_close_to_tell": 1}}}, "binding_to_the_vacancy_eV": {"count": 3, "mean": {"r²SCAN": 0.1, "PBEsol": 0.11, "RPBE": 0.1}, "r²SCAN's_range": [-0.05, 0.2], "r²SCAN's_standard_error": 0.08, "methods'_agreement_beyond_0.05_eV": {"on_each_member's_sign": {"agree": 3, "disagree": 0}, "on_each_pair's_order": {"agree": 2, "disagree": 0, "too_close_to_tell": 1}}}, "barrier_eV": {"count": 3, "mean": {"r²SCAN": 0.63, "PBEsol": 0.61, "RPBE": 0.6}, "r²SCAN's_range": [0.29, 0.83], "r²SCAN's_standard_error": 0.17, "methods'_agreement_beyond_0.05_eV": {"on_each_member's_sign": {"agree": 3, "disagree": 0}, "on_each_pair's_order": {"agree": 2, "disagree": 0, "too_close_to_tell": 1}}}, "activation_over_the_host's_own_atom_eV": {"count": 3, "mean": {"r²SCAN": -1.36, "PBEsol": -1.41, "RPBE": -1.32}, "r²SCAN's_range": [-1.82, -0.74], "r²SCAN's_standard_error": 0.32, "methods'_agreement_beyond_0.05_eV": {"on_each_member's_sign": {"agree": 3, "disagree": 0}, "on_each_pair's_order": {"agree": 3, "disagree": 0}}}}}, "hops": [{"hop": 1, "cell": 1, "between_sites_of": "Ta", "no_barrier": "The guest hardly rests at its start, as its path rises by under 0.05 eV, on the band or in the single points.", "no_binding": "The pair falls from its start with hardly any barrier, so that is no resting place.", "substitution_energy_eV": {"r²SCAN": 2.17, "PBEsol": 2.17, "RPBE": 2.02}, "barrier_of_the_host's_own_atom_eV": {"r²SCAN": 1.9, "PBEsol": 2.16, "RPBE": 1.85}, "vacancy's_formation_energy_with_no_guest_eV": {"r²SCAN": 2.58, "PBEsol": 2.84, "RPBE": 2.42}, "in_r²SCAN": {"with_no_vacancy": {"distance_from_the_site_Å": 0.1, "neighbours": {"B": {"count": 3, "shortest_Å": 2.28, "mean_Å": 2.38}, "Ta": {"count": 7, "shortest_Å": 2.87, "mean_Å": 3.01}}, "charge_e": 1.88, "volume_Å³": 6.8, "moment_μB": 0.0}, "at_the_start": {"neighbours": {"B": {"count": 5, "shortest_Å": 2.32, "mean_Å": 2.38}, "Ta": {"count": 6, "shortest_Å": 2.84, "mean_Å": 3.08}}, "charge_e": 1.95, "volume_Å³": 6.8, "moment_μB": 0.0, "atoms_near": "B -0.36 -1.38 1.83; B 1.37 1.91 0.11; B -1.27 -1.93 0.52; B 1.35 -1.26 1.56; B 1.99 -1.41 0.00; B -0.11 2.33 0.96; B -1.76 1.98 0.49; B 1.32 -1.84 -1.53; Ta -0.44 2.41 -1.43; B -2.59 -1.31 -0.53; B 0.31 0.67 -2.87; Ta 0.52 0.65 2.84; Ta -0.89 -1.92 -2.09; Ta 3.00 0.43 0.92; B 1.17 -0.78 -2.86; Ta -2.66 0.68 -1.66; Ta 2.33 1.41 -1.90; Ta 0.64 -3.45 0.59"}}}, {"hop": 2, "cell": 1, "between_sites_of": "Ta", "barrier_eV": {"r²SCAN": 0.78, "PBEsol": 0.84, "RPBE": 0.79}, "end_over_start_eV": {"r²SCAN": 0.39, "PBEsol": 0.34, "RPBE": 0.37}, "substitution_energy_eV": {"r²SCAN": 1.67, "PBEsol": 1.72, "RPBE": 1.6}, "binding_to_the_vacancy_eV": {"r²SCAN": 0.2, "PBEsol": 0.2, "RPBE": 0.18}, "activation_over_the_host's_own_atom_eV": {"r²SCAN": -1.82, "PBEsol": -1.84, "RPBE": -1.72}, "barrier_of_the_host's_own_atom_eV": {"r²SCAN": 2.4, "PBEsol": 2.49, "RPBE": 2.32}, "vacancy's_formation_energy_with_no_guest_eV": {"r²SCAN": 2.21, "PBEsol": 2.64, "RPBE": 2.1}, "log10_of_the_hop's_rate_per_s": {"100 °C": {"r²SCAN": 2.4, "PBEsol": 1.5, "RPBE": 2.3, "spread": 0.9}, "400 °C": {"r²SCAN": 7.3, "PBEsol": 6.8, "RPBE": 7.3, "spread": 0.5}}, "in_r²SCAN": {"with_no_vacancy": {"distance_from_the_site_Å": 0.3, "neighbours": {"B": {"count": 6, "shortest_Å": 2.21, "mean_Å": 2.33}, "Ta": {"count": 5, "shortest_Å": 2.89, "mean_Å": 3.01}}, "charge_e": 2.29, "volume_Å³": 4.6, "moment_μB": 0.0}, "at_the_start": {"neighbours": {"B": {"count": 8, "shortest_Å": 2.21, "mean_Å": 2.36}, "Ta": {"count": 4, "shortest_Å": 2.93, "mean_Å": 3.09}}, "charge_e": 2.29, "volume_Å³": 4.8, "moment_μB": 0.0, "atoms_near": "B -2.18 0.36 0.04; B 1.28 1.85 0.43; B 1.15 0.99 1.78; B 0.06 -2.09 -1.04; B 0.46 2.17 -0.92; B 1.66 -1.37 -1.09; B 0.52 -0.39 2.34; B -1.97 -0.76 1.30; B -0.62 -1.67 1.95; B 1.10 1.32 -2.23; Ta -1.49 1.66 -1.91; B 2.34 0.10 -1.84; B -1.22 -0.32 2.76; Ta 1.42 -2.39 1.26; B 2.72 1.06 0.97; Ta -2.07 -1.52 -1.84; Ta 0.41 -0.71 -3.09; B -2.63 1.96 0.23; Ta -1.66 -3.07 0.49"}, "at_the_top": {"neighbours": {"B": {"count": 6, "shortest_Å": 2.01, "mean_Å": 2.18}, "Ta": {"count": 2, "shortest_Å": 2.84, "mean_Å": 3.0}}, "charge_e": 2.34, "volume_Å³": 5.0, "moment_μB": 0.0, "atoms_near": "B -1.86 -0.47 -0.60; B 1.67 0.26 1.22; B 1.82 1.12 -0.15; B 0.88 1.41 -1.46; B -1.56 -1.55 0.70; B 1.00 -1.16 1.75; B -0.77 -1.08 2.15; B -2.28 1.17 -0.36; B -0.16 -2.42 1.33; Ta -1.05 0.91 -2.47; Ta 0.26 0.74 3.07; B 1.42 2.78 -0.60; B 1.56 0.56 -2.79; B 3.21 0.31 0.39; B 0.51 -2.85 -1.60; Ta -2.66 0.28 2.06; B -1.28 2.25 2.21; B 2.09 -2.14 -1.67"}, "moving_most_across_the_top": "the guest", "at_the_end": {"neighbours": {"B": {"count": 6, "shortest_Å": 2.13, "mean_Å": 2.28}, "Ta": {"count": 3, "shortest_Å": 2.84, "mean_Å": 2.91}}, "charge_e": 2.3, "volume_Å³": 4.8, "moment_μB": 0.0}, "jump_Å": 1.99, "neighbours_left_behind": 7, "other_atoms_that_moved_over_1_Å": [], "band": [[0.0, 0.0], [0.3, 0.18], [0.7, 0.57], [1.1, 0.73], [1.4, 0.65], [1.6, 0.55], [1.8, 0.45], [2.0, 0.41]], "moved_with_spin": false, "rise_in_the_cell's_pressure_from_start_to_top_GPa": 0.53, "estimated_change_at_a_relaxed_volume_eV": {"barrier": 0.01}}}, {"hop": 3, "cell": 2, "between_sites_of": "Ta", "barrier_eV": {"r²SCAN": 0.83, "PBEsol": 0.79, "RPBE": 0.76}, "end_over_start_eV": {"r²SCAN": 0.51, "PBEsol": 0.42, "RPBE": 0.44}, "substitution_energy_eV": {"r²SCAN": 1.27, "PBEsol": 1.33, "RPBE": 1.23}, "binding_to_the_vacancy_eV": {"r²SCAN": 0.15, "PBEsol": 0.19, "RPBE": 0.16}, "activation_over_the_host's_own_atom_eV": {"r²SCAN": -1.51, "PBEsol": -1.67, "RPBE": -1.55}, "barrier_of_the_host's_own_atom_eV": {"r²SCAN": 2.2, "PBEsol": 2.27, "RPBE": 2.14}, "vacancy's_formation_energy_with_no_guest_eV": {"r²SCAN": 2.17, "PBEsol": 2.62, "RPBE": 2.06}, "log10_of_the_hop's_rate_per_s": {"100 °C": {"r²SCAN": 1.7, "PBEsol": 2.3, "RPBE": 2.7, "spread": 1.0}, "400 °C": {"r²SCAN": 6.9, "PBEsol": 7.3, "RPBE": 7.5, "spread": 0.6}}, "in_r²SCAN": {"with_no_vacancy": {"distance_from_the_site_Å": 0.3, "neighbours": {"B": {"count": 6, "shortest_Å": 2.1, "mean_Å": 2.29}, "Ta": {"count": 6, "shortest_Å": 2.76, "mean_Å": 3.03}}, "charge_e": 2.27, "volume_Å³": 4.6, "moment_μB": 0.0}, "at_the_start": {"neighbours": {"B": {"count": 7, "shortest_Å": 2.16, "mean_Å": 2.29}, "Ta": {"count": 3, "shortest_Å": 2.76, "mean_Å": 2.87}}, "charge_e": 2.25, "volume_Å³": 5.0, "moment_μB": 0.0, "atoms_near": "B -0.25 -1.73 1.27; B -0.51 1.29 1.71; B -1.72 -0.01 -1.45; B 1.90 0.38 -1.21; B -1.12 -0.40 2.00; B 1.21 1.60 1.29; B 2.32 0.52 0.55; B 0.96 1.77 -1.86; Ta 0.33 -0.43 -2.70; Ta 1.37 -0.39 2.52; Ta -2.37 -1.76 0.36; B -1.62 -1.67 -2.03; B -1.65 2.48 1.10; B 0.28 3.22 -0.99; B -0.26 -2.80 -1.88; B 3.09 -0.90 1.05; B 2.45 -0.96 -2.28; B -3.06 1.03 -1.31; Ta -1.30 2.25 -2.35; B 0.91 -2.73 2.01; Ta -3.09 0.85 1.52; B 0.64 1.83 2.98"}, "at_the_top": {"neighbours": {"B": {"count": 4, "shortest_Å": 2.01, "mean_Å": 2.27}, "Ta": {"count": 4, "shortest_Å": 2.57, "mean_Å": 2.99}}, "charge_e": 2.15, "volume_Å³": 6.0, "moment_μB": 0.0, "atoms_near": "B -0.91 -0.54 1.71; B 1.32 1.58 -0.91; B -0.79 -1.56 -1.57; B 1.66 1.66 0.83; Ta -0.24 0.77 -2.45; B -2.20 -0.44 -1.64; B 1.93 0.27 -2.02; B -2.30 1.19 -1.15; B 0.31 -1.55 2.38; B 2.49 0.30 1.39; B 1.87 -1.16 1.98; B -1.72 0.84 2.34; Ta 0.73 0.86 2.82; Ta -2.98 -0.53 0.74; B 2.84 -1.19 0.49; B 0.12 -2.98 -0.96; Ta -1.27 -2.81 1.03; B 2.81 -1.14 -1.26; B 0.65 2.80 1.62; B 0.36 2.95 -1.53; B -1.07 2.49 2.07"}, "moving_most_across_the_top": "the guest", "at_the_end": {"neighbours": {"B": {"count": 5, "shortest_Å": 2.18, "mean_Å": 2.32}, "Ta": {"count": 5, "shortest_Å": 2.84, "mean_Å": 3.09}}, "charge_e": 2.2, "volume_Å³": 5.3, "moment_μB": 0.0}, "jump_Å": 2.37, "neighbours_left_behind": 7, "other_atoms_that_moved_over_1_Å": [], "band": [[0.0, 0.0], [0.2, 0.09], [0.6, 0.43], [1.1, 0.65], [1.4, 0.7], [1.7, 0.65], [2.2, 0.46], [2.4, 0.41]], "moved_with_spin": false, "rise_in_the_cell's_pressure_from_start_to_top_GPa": 0.36, "estimated_change_at_a_relaxed_volume_eV": {"barrier": 0.01}}}, {"hop": 4, "cell": 3, "between_sites_of": "Ta", "barrier_eV": {"r²SCAN": 0.29, "PBEsol": 0.19, "RPBE": 0.26}, "end_over_start_eV": {"r²SCAN": -0.18, "PBEsol": -0.31, "RPBE": -0.19}, "substitution_energy_eV": {"r²SCAN": 1.62, "PBEsol": 1.64, "RPBE": 1.56}, "binding_to_the_vacancy_eV": {"r²SCAN": -0.05, "PBEsol": -0.08, "RPBE": -0.05}, "activation_over_the_host's_own_atom_eV": {"r²SCAN": -0.74, "PBEsol": -0.7, "RPBE": -0.7}, "barrier_of_the_host's_own_atom_eV": {"r²SCAN": 1.09, "PBEsol": 0.97, "RPBE": 1.02}, "vacancy's_formation_energy_with_no_guest_eV": {"r²SCAN": 2.67, "PBEsol": 2.96, "RPBE": 2.54}, "log10_of_the_hop's_rate_per_s": {"100 °C": {"r²SCAN": 8.9, "PBEsol": 10.3, "RPBE": 9.4, "spread": 1.4}, "400 °C": {"r²SCAN": 11.0, "PBEsol": 11.7, "RPBE": 11.2, "spread": 0.7}}, "in_r²SCAN": {"with_no_vacancy": {"distance_from_the_site_Å": 0.1, "neighbours": {"B": {"count": 9, "shortest_Å": 2.13, "mean_Å": 2.29}, "Ta": {"count": 6, "shortest_Å": 2.75, "mean_Å": 3.11}}, "charge_e": 2.33, "volume_Å³": 4.2, "moment_μB": 0.0}, "at_the_start": {"neighbours": {"B": {"count": 9, "shortest_Å": 2.17, "mean_Å": 2.32}, "Ta": {"count": 5, "shortest_Å": 3.02, "mean_Å": 3.15}}, "charge_e": 2.33, "volume_Å³": 4.6, "moment_μB": 0.0, "atoms_near": "B -1.25 0.49 1.70; B 2.05 -0.39 -0.70; B -0.69 -1.48 -1.49; B 0.28 1.18 1.86; B -1.83 0.79 -1.24; B -1.41 -1.89 -0.06; B 0.95 -1.01 -1.97; B -1.71 -1.09 1.37; B -0.71 1.94 -1.37; Ta 2.52 -0.10 1.66; Ta 1.01 -2.88 -0.54; Ta -1.90 2.42 0.60; Ta -0.66 0.37 -3.13; B 1.32 -2.39 1.76; Ta -0.14 -0.95 3.15; B 1.82 2.13 1.83; B 3.16 1.04 -0.46; B 0.37 2.43 -2.52; B -3.36 0.91 -0.62"}, "at_the_top": {"neighbours": {"B": {"count": 4, "shortest_Å": 2.12, "mean_Å": 2.22}, "Ta": {"count": 3, "shortest_Å": 2.93, "mean_Å": 3.0}}, "charge_e": 2.27, "volume_Å³": 5.2, "moment_μB": 0.0, "atoms_near": "B -1.51 0.86 -1.22; B -0.47 0.04 2.07; B 1.35 -1.59 -0.50; B 1.06 0.99 2.01; B 2.49 -0.13 -0.27; B -0.27 1.27 -2.25; B -2.41 -0.50 -0.94; B -1.94 -0.71 1.79; B 0.20 -2.12 -1.75; B -1.47 -2.22 -1.19; Ta 1.84 -1.27 1.90; Ta 1.70 -0.30 -2.47; Ta -2.63 1.28 0.81; B 1.11 2.57 1.34; B 2.55 1.55 -1.16; Ta -1.36 -0.72 -2.99; B -0.34 3.34 0.99; B 0.39 0.11 3.51; B 3.00 -1.87 -0.07"}, "moving_most_across_the_top": "the guest", "at_the_end": {"neighbours": {"B": {"count": 7, "shortest_Å": 2.23, "mean_Å": 2.33}, "Ta": {"count": 6, "shortest_Å": 2.97, "mean_Å": 3.07}}, "charge_e": 2.26, "volume_Å³": 5.0, "moment_μB": 0.0}, "jump_Å": 2.75, "neighbours_left_behind": 12, "other_atoms_that_moved_over_1_Å": [], "band": [[0.0, 0.0], [0.3, 0.1], [0.6, 0.18], [1.0, 0.27], [1.4, 0.34], [1.8, 0.28], [2.4, 0.03], [2.8, -0.14]], "moved_with_spin": false, "rise_in_the_cell's_pressure_from_start_to_top_GPa": -0.38, "estimated_change_at_a_relaxed_volume_eV": {"barrier": -0.02}}}], "run_times": ["r²SCAN relaxations and elastic bands in our DFT code, for a hop into a vacancy, 4 runs (119 atoms): 23 to 34 s each on one H200.", "searches for lower electronic states, and single points in r²SCAN, PBEsol and RPBE, in our DFT code, 11 runs (119 to 120 atoms): 27 to 85 s each on one H200.", "a search for paths on the learned potential PET-MAD-S 1.6, 4 runs (119 atoms): 465 to 591 s each on 4 vCPUs (AMD EPYC).", "r²SCAN relaxations and elastic bands in our DFT code, for a hop into a vacancy, 4 runs (119 atoms): 317 to 505 s each on 16 vCPUs (AMD EPYC).", "r²SCAN relaxations in our DFT code, of a guest on the host's site, 4 runs (120 atoms): 128 to 158 s each on 8 vCPUs (AMD EPYC, Intel Xeon).", "searches for lower electronic states, and single points in r²SCAN, PBEsol and RPBE, in our DFT code, 4 runs (120 atoms): 630 to 861 s each on 16 vCPUs (AMD EPYC, Intel Xeon).", "r²SCAN relaxation of an element's crystal in our DFT code, 2 runs (1 atoms): 6 to 11 s each on 8 vCPUs (AMD EPYC).", "PBEsol relaxation of an element's crystal in our DFT code, 2 runs (1 atoms): 5 to 8 s each on 8 vCPUs (AMD EPYC).", "RPBE relaxation of an element's crystal in our DFT code, 2 runs (1 atoms): 6 to 9 s each on 8 vCPUs (AMD EPYC)."]}